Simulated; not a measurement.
{"formula": "RbH", "space_group": "Fm-3m", "property": "relaxed structure and ground state", "method": {"name": "BLYP", "program": "dft", "in_general": "The crystal is relaxed with density functional theory in a plane-wave PAW code, using BLYP, a GGA functional, with spin. DFT starts from a learned potential's guess (PET-MAD or PET-OMat) where that lies near the starting structure, and from the starting structure too where the guess goes far. A few collinear magnetic orders are tried wherever a moment survives, and the relaxation keeps the starting symmetry unless such an order lowers it. All this is at 0 K, for perfectly ordered crystals, without zero-point energy, spin–orbit coupling, a Hubbard U or long-range dispersion forces."}, "values": {"volume_Å3_per_atom": 28.94, "density_g_per_cm3": 2.48, "formation_energy_eV_per_atom": -0.214, "band_gap_eV": 3.06, "least_direct_gap_eV": 3.06, "magnetic_order": "none"}, "structure": {"cell": {"a": 6.14}, "sites": [["Rb", "4a", 0, 0, 0], ["H", "4b", 0.5, 0.5, 0.5]], "relaxed_in": "BLYP", "starting_structure": "a measured one, of the deuterated compound, from the Crystallography Open Database", "before_relaxation": {"space_group": "Fm-3m", "cell": {"a": 6.026}, "sites": [["Rb", "4a", 0, 0, 0], ["H", "4b", 0.5, 0.5, 0.5]]}}, "measured": ["Measured at 298 K: a = 6.026 Å (Fahlquist et al., Journal of the American Chemical Society, 2011; COD 4106785). That crystal had deuterium in place of hydrogen. The relaxed volume is 5.8% larger."], "notes_on_the_results": {"notes": ["Relaxed RbH: space group Fm-3m, 2 atoms in the primitive cell, 28.94 Å³ per atom, 2.48 g/cm³", "Neighbours: Rb has 6 H at 3.07 Å [RbH₆ octahedron]. H has 6 Rb at 3.07 Å.", "Formation energy: −0.214 eV per atom, from bcc Rb (space group Im-3m) and H₂ molecules.", "Magnetism: no moments survive from a start with parallel spins.", "Band gap (BLYP): 3.06 eV, direct, at L."]}, "run_times": {"this_calculation": ["BLYP single point (2 atoms, 6×6×6 k-mesh, spin-polarised): 4 s on 4 vCPUs (Intel Xeon).", "BLYP relaxation, 2 runs (2 atoms): 3 s (6×6×6 k-mesh, 5 steps) and 4 s (9×9×9 k-mesh, 2 steps) on 4 vCPUs (Intel Xeon).", "BLYP single point with band energies, 2 runs (2 atoms, 6×6×6 k-mesh): 3 s (bands at 47 k-points) and 3 s (bands at 3 k-points) on 4 vCPUs (Intel Xeon).", "Together these used 68 vCPU-seconds."]}}